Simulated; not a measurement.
{"formula": "HgZn3Se4", "space_group": "Pmn2_1", "property": "pair of antisites", "of": {"defect": "Hg and Zn on each other's sites", "charge": 0}, "method": {"name": "r²SCAN+rVV10 supercell, relaxed in a fixed cell", "program": "dft", "known_error": "It wasn't checked against measurement; in our tests larger cells changed it by up to 0.52 eV, and may change it by more where the two atoms aren't neighbours or leave their sites."}, "notes": ["Two nearby atoms of unlike elements, from among Hg and Zn, were exchanged in a supercell of 64 atoms that repeats every 12.7 Å, and all atoms were relaxed in the fixed cell.", "Only the neutral defect was calculated, though in a crystal with a gap a charged one may cost less.", "An element's sites are numbered in the order in which the structure lists them.", "The values leave out spin–orbit coupling.", "The remaining notes are on the crystal's structure and ground state.", "Without spin–orbit coupling, a narrow gap in r²SCAN+rVV10 of a compound of Sb, Te, Hg or Tl can be too wide as well as too narrow."], "values": {"energy_to_exchange_two_nearby_atoms_eV": 0.11}, "structure": {"cell": {"a": 8.127, "b": 7.031, "c": 6.69}, "sites": [["Hg", "2a", 0, 0.1651, 0], ["Zn", "2a", 0, 0.8261, 0.4948], ["Zn", "4b", 0.2495, 0.3357, 0.4927], ["Se", "2a", 0, 0.161, 0.3953], ["Se", "2a", 0, 0.8109, 0.86], ["Se", "4b", 0.2364, 0.6579, 0.3583]], "relaxed_in": "r²SCAN+rVV10", "starting_structure": "a calculated one from the Alexandria database"}, "ground_state": {"method": "r²SCAN+rVV10", "program": "dft", "energy_above_hull_meV_per_atom": 15, "magnetic_order": "none"}, "notes_on_the_results": {"notes": ["The cheapest pair is Hg–Zn2 (4.13 Å), whose exchange takes 0.11 eV.", "The mean distance to the atoms that were nearest to each site goes from 2.65 to 2.47 Å with Zn on Hg's site (4 Se) and from 2.45 to 2.64 Å with Hg on Zn2's site (4 Se).", "The crystal's gap in r²SCAN+rVV10 is 1.12 eV, and the swap leaves no level deep in it, and no free electrons or holes.", "A learned potential (PET-OMat) gave DFT its first guesses, and found no other low minimum by pushing the atoms around this pair, leaving aside any in which it goes back. Also relaxed: Hg–Zn2 (4.07 Å), at the same energy; Hg–Zn2 (4.05 Å), at the same energy; Hg–Zn1 (4.06 Å), 0.06 eV higher; Hg–Zn1 (4.08 Å), 0.07 eV higher; Hg–Zn1 (4.14 Å), 0.07 eV higher."]}, "run_times": {"this_property": ["The learned potential PET-OMat, relaxations of a supercell with an antisite pair (64 atoms, 6 defect positions): 37 s on 16 vCPUs (AMD EPYC).", "r²SCAN+rVV10 relaxation in a fixed cell, 7 runs (64 atoms, 4 k-points, 4 steps): 28 to 35 s each on 16 vCPUs (AMD EPYC), summing to 3.6 min.", "r²SCAN+rVV10 single point, 18 runs (64 atoms): from 36 s (4 k-points, spin-polarised) to 80 s (16 k-points) on 16 vCPUs (AMD EPYC), summing to 15 min.", "r²SCAN+rVV10 single point, 2 runs (16 atoms): 13 s (16 k-points) and 28 s (64 k-points) on 4 vCPUs (AMD EPYC).", "Together these used 5.3 vCPU-hours.", "Its runs, timed or not, include those on the perfect crystal."]}}